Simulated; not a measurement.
{"formula": "Hf3Ti3In2", "space_group": "Pmmm", "property": "magnetic ground state among collinear orders", "method": {"name": "r²SCAN", "program": "dft", "known_error": "On metals with no moment on V to Ni or in an f shell in our tests, it told rightly whether a magnet has a net moment or is an antiferromagnet in 4 of 7, gave moments to 7 of 18 that have no magnetic order, and made weak magnets' moments several times too large. Its competing phases and elements may have used any of our builds. Put on one zero, their energies agreed within 0.13 meV per atom in nine of ten, but about one magnetic run in fifty ended in another state."}, "notes": ["The moments are spins alone, and a site's is that within a sphere whose radius is about 0.4 of its atom's shortest bond.", "A label such as Hf1 counts that element's sites, in the structure's order.", "The values with spin–orbit coupling rest on a further run, with no atom moved and the spins started along c. All the others leave it out."], "caution": "Some of these results are doubtful; see the notes after them.", "structure": {"cell": {"a": 4.32, "b": 4.357, "c": 8.493}, "sites": [["Hf", "1a", 0, 0, 0], ["Hf", "2r", 0, 0.5, 0.2601], ["Ti", "1c", 0, 0, 0.5], ["Ti", "1f", 0.5, 0.5, 0], ["Ti", "1h", 0.5, 0.5, 0.5], ["In", "2s", 0.5, 0, 0.2554]], "relaxed_in": "r²SCAN", "starting_structure": "a calculated one from the Alexandria database"}, "values": {"magnetic_order": "ferrimagnetic", "kind_of_order_is_decided_in_this_method": true, "net_moment_μB_per_formula_unit": 0.73, "magnetisation_T": 0.053, "site_moments_μB": {"Hf1": -0.15, "Hf2": -0.04, "Ti1": 0.79, "Ti2": 1.07, "Ti3": -0.97}, "spin_polarisation_at_fermi_level_percent": -2, "with_spin_orbit": {"sizes_of_spin_moments_μB": {"Ti": {"from": 0.79, "to": 1.1}}, "net_spin_moment_μB_per_formula_unit": 0.79}, "without_it_on_the_same_k_points": {"sizes_of_spin_moments_μB": {"Ti": {"from": 0.79, "to": 1.09}}, "net_spin_moment_μB_per_formula_unit": 0.77}, "list_of_orders": [{"order": "the ground state's order (spins opposed in all of the Ti1–Ti3 pairs at 3.04 Å, all of the Ti2–Ti3 pairs at 4.28 Å and none of the Ti2–Ti2 pairs at 4.30 Å)", "energy_meV_per_magnetic_atom": -40}, {"order": "spins opposed in none of the Ti2–Ti3 pairs at 4.28 Å and half of the Ti2–Ti2 pairs at 4.30 Å (0.9 μB on only 2/3 of the Ti)", "energy_meV_per_magnetic_atom": -17.0}, {"order": "spins opposed in all of the Ti1–Ti3 pairs at 3.04 Å, half of the Ti2–Ti3 pairs at 4.28 Å and none of the Ti2–Ti2 pairs at 4.30 Å (0.7 μB on Ti)", "energy_meV_per_magnetic_atom": -16.4}, {"order": "no moments", "energy_meV_per_magnetic_atom": 0}]}, "ground_state": {"method": "r²SCAN", "program": "dft", "energy_above_hull_meV_per_atom": 18}, "notes_on_the_results": {"notes": ["By their coarse meshes of k-points, the list's energies can be several meV off.", "The polarisation is averaged over about 0.1 eV, and is negative since it favours the minority spin.", "Spins are opposed in all of the Ti1–Ti3 pairs at 3.07 Å and in all of the Ti2–Ti3 pairs at 4.25 Å. Only some starts reach its moments, and DFT often gives such a metal moments that the real one lacks, so this one's may not be real.", "This is the lowest state found from 18 collinear starts. The list's distances and energies, per Ti, are from rougher runs with fewer k-points, on the structure relaxed from parallel spins. With the two compared states relaxed and with the full k-points, this state lies 47 meV per Ti below the state without moments. The list leaves out further states, from −7.6 up."]}}